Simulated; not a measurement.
{"formula": "Ba6IrPtAg2", "space_group": "R3", "property": "orbital make-up of the electronic states", "method": {"name": "r²SCAN, with Löwdin's projections of the states", "program": "our DFT code", "known_error": "In our tests on 61 crystals, our DFT code and VASP agreed within 0.05 eV on a centre and 1 point on a share nine times in ten, but another choice of orbitals often changes a share by 10 to 60% of itself, and typically moves a centre by 0.1 eV, or by 0.3 for an early metal's d and 0.7 for a metal's p."}, "notes": ["Our DFT code projects the states on free atoms' orbitals, made orthogonal by Löwdin's method, and our own script averages over energy, so counts and shares are approximate.", "A shell's centre is the mean energy of the middle 80% of its filled states, over all its element's atoms, and its marks are the means around their 10% and 90% points. Its count includes its share of the bonds, so a formally empty shell has one too.", "Energies are from the Fermi level, and states are counted down to −12 eV, or −17 for Ba 5p. A shell may have gaps between its marks, so its centre is a mean and needn't be a level. Weight in a distant band can pull a mark far out, and the centre too.", "Densities of states are of both spins, and are converged to about 5%, except beside narrow peaks and in dips. Those at the Fermi level are averaged over about 0.1 eV, so beside a steep edge they take in its tail.", "The rest of the states lies in shells that aren't named, such as most elements' outer s, or in no orbital, as between the atoms. Most metals' empty p shells aren't projected on, so their neighbours' counts and shares take in part of that weight.", "The empty d shell of Ba is projected on for the shares, and not for the counts.", "The d shell of Ba is wide enough to take in part of the neighbours' states, so its weight at the Fermi level can be too high.", "These states are calculated without spin–orbit coupling, which would split Ba 5p, Ir 5d and Pt 5d."], "values": {"filled_shells": {"Ba 5p": {"electrons_per_atom": 6.0, "centre_eV": -14.04, "lower_mark_eV": -14.3, "upper_mark_eV": -13.9}, "Ir 5d": {"electrons_per_atom": 8.9, "centre_eV": -1.73, "lower_mark_eV": -2.0, "upper_mark_eV": -1.4}, "Pt 5d": {"electrons_per_atom": 9.5, "centre_eV": -2.79, "lower_mark_eV": -2.9, "upper_mark_eV": -2.5}, "Ag 4d": {"electrons_per_atom": 9.9, "centre_eV": -4.83, "lower_mark_eV": -4.9, "upper_mark_eV": -4.8}}, "states_at_the_fermi_level_per_eV_per_atom": 0.76, "mean_states_per_eV_per_atom_in_ranges_from_the_fermi_level": {"−1.5 to 0 eV": 0.49, "−0.3 to 0 eV": 0.78, "0 to 0.3 eV": 0.47, "0 to 1.5 eV": 0.91}, "shares_at_the_fermi_level_percent": {"Ba 5d": 59, "Ir 5d": 2, "Pt 5d": 1, "the rest": 37}, "states_at_the_fermi_level_per_eV_per_atom_of_its_element": {"Ba 5d": 0.75, "Ir 5d": 0.18, "Pt 5d": 0.077, "Ag 4d": 0.019}}, "structure": {"cell": {"a": 8.18, "c": 21.671}, "sites": [["Ba", "9b", 0.0002, 0.3887, 0], ["Ba", "9b", 0.0125, 0.6174, 0.4972], ["Ir", "3a", 0, 0, 0.744], ["Pt", "3a", 0, 0, 0.2446], ["Ag", "3a", 0, 0, 0.445], ["Ag", "3a", 0, 0, 0.946]], "relaxed_in": "r²SCAN", "starting_structure": "a calculated one from the Alexandria database"}, "ground_state": {"method": "r²SCAN", "program": "our DFT code", "energy_above_hull_meV_per_atom": 80, "magnetic_order": "none"}, "notes_on_the_results": {"notes": ["Within 1.5 eV of the Fermi level the density of states, per eV and atom and averaged over about 0.1 eV, is highest (1.40) at the lower end of that range. Unaveraged, it is under 0.002, as in a gap or a very light band, from about −1.27 to −0.72 eV."]}, "run_times": {"this_property": ["Our DFT code, r²SCAN single point with density of states, 2 runs (10 atoms, 6×6×6 k-mesh, 10×10×10 k-mesh for the density of states): 68 s to 2.1 min each on 16 vCPUs.", "Of these, the runs added for the analysis of the shells (methods run: r²SCAN) used 34 vCPU-minutes.", "Of these, the runs added for the analysis of the Fermi level (methods run: r²SCAN) used 18 vCPU-minutes.", "A calculation may also rest on runs that weren't added for it."]}}